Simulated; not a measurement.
{"formula": "CaRh2Zn3", "space_group": "P6/mmm", "property": "Bader charges", "method": {"name": "r²SCAN, with Bader's analysis of the density", "program": "our DFT code", "known_error": "In our tests on over 100 crystals, our DFT code's and VASP's mean charges of an element differed by 0.01 e in the median, and by about 0.3 e at most, in perchlorates, where our DFT code's match a calculation with all the electrons."}, "notes": ["A Bader charge is not an oxidation state: in a salt it's usually smaller, and in an alloy it also counts how the atoms share the space.", "Our own script averages the atoms' charges, and gives any maximum of the density on a bond between two like atoms of a non-metal or metalloid to those atoms.", "Electrons between the atoms, as in an electride, count as an atom's unless the density has a maximum there."], "caution": "The crystal's structure or ground state is in some doubt; see the notes after the results.", "values": {"mean_charges_e": {"Ca": 1.42, "Rh": -0.83, "Zn": 0.08}, "mean_basin_volumes_Å3": {"Ca": 14.0, "Rh": 20.3, "Zn": 15.5}}, "structure": {"cell": {"a": 5.394, "c": 4.015}, "sites": [["Ca", "1a", 0, 0, 0], ["Rh", "2c", "1/3", "2/3", 0], ["Zn", "3g", 0.5, 0, 0.5]], "relaxed_in": "r²SCAN", "starting_structure": "a calculated one from the Open Quantum Materials Database"}, "ground_state": {"method": "r²SCAN", "program": "our DFT code", "energy_above_hull_meV_per_atom": 41, "magnetic_order": "none"}, "notes_on_the_results": {"notes": ["The remaining notes are on the crystal's structure and ground state.", "The crystal lies 41 meV per atom above another structure of this formula, one built by analogy with a form of CaRh₂Cd₃, in space group P6/mmm too but with its atoms arranged differently."]}, "run_times": {"this_property": ["Our DFT code, r²SCAN single point with Bader charges (6 atoms, 972 k-points): 13 s on 4 vCPUs (AMD EPYC)."]}}